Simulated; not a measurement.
{"formula": "TiTa3W4", "space_group": "Immm", "property": "electric field gradients and quadrupole couplings", "method": {"name": "r²SCAN", "program": "dft", "known_error": "In our tests on 74 crystals, 83 quadrupole couplings of various elements lay typically 10% from the measured ones, and within 25% four times in five, though small ones can be far off."}, "notes": ["The gradients are for atoms at rest. Vzz is the tensor's principal value of largest size. A coupling is the size of eQVzz/h, for the isotope's tabulated quadrupole moment Q (Stone, IAEA, INDC(NDS)-0833, 2021). A site's number counts its element's sites in the structure's order.", "Spin–orbit coupling is left out, which can move the gradients at and beside Ta and W. In our tests it moved some heavy elements' by next to nothing, and Bi's in Bi₂Se₃ by over half.", "We haven't compared a gradient at W1 and W2 with measurement, so the known error doesn't cover it."], "caution": "Some of these results are doubtful; see the notes after them.", "values": {"sites": {"Ti": {"Vzz_1e21_V_per_m2": -1.04, "asymmetry": 0.0, "Vzz_axis": "along a", "isotope": "49Ti", "quadrupole_coupling_size_MHz": 6.22, "highest_NQR_line_MHz": 1.33}, "Ta1": {"Vzz_1e21_V_per_m2": -9.24, "asymmetry": 0.06, "isotope": "181Ta", "quadrupole_coupling_size_MHz": 708, "highest_NQR_line_MHz": 152}, "Ta2": {"Vzz_1e21_V_per_m2": 2.47, "asymmetry": 0.33, "isotope": "181Ta", "quadrupole_coupling_size_MHz": 189, "highest_NQR_line_MHz": 40.1}, "W1": {"Vzz_1e21_V_per_m2": -5.53, "asymmetry": 0.17}, "W2": {"Vzz_1e21_V_per_m2": 4.59, "asymmetry": 0.87}}}, "structure": {"cell": {"a": 4.525, "b": 4.541, "c": 12.948}, "sites": [["Ti", "2a", 0, 0, 0], ["Ta", "2c", 0.5, 0.5, 0], ["Ta", "4j", 0.5, 0, 0.3723], ["W", "4i", 0, 0, 0.2488], ["W", "4j", 0.5, 0, 0.1294]], "relaxed_in": "r²SCAN", "starting_structure": "a calculated one from the Alexandria database"}, "ground_state": {"method": "r²SCAN", "program": "dft", "energy_above_hull_meV_per_atom": 66, "magnetic_order": "none"}, "notes_on_the_results": {"notes": ["At Ta1, Ta2, W1 and W2, a coarser mesh of k-points may change the gradient by up to a quarter, or by 0.04 × 10²¹ V/m² where it is small.", "Where the asymmetry is near 1, Vzz's sign and axis say little."]}, "run_times": {"this_property": ["r²SCAN single point with electric field gradients, 2 runs (8 atoms): 11 s (1,536 k-points) and 18 s (3,087 k-points) on 16 vCPUs (AMD EPYC)."]}}